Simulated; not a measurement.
{"material": "amorphous Si₇₉Al₁₁Zn₁₀ oxide", "nominal_atomic_percent": {"Al": 3.87, "O": 64.85, "Si": 27.77, "Zn": 3.51}, "how_its_cells_were_made": "The learned potential PET-MAD-S 1.6 cooled 6 melts of about 101 atoms (starting temperature 3900 to 4500 K) at 85 to 99 K/ps, with its pressure corrected to DFT's, to 45% of their starting temperature, and then to 300 K in a few ps. VASP, in r²SCAN+rVV10 without spin, then relaxed each glass's atoms and volume at 0 K. Springs kept the hot anions from pairing. So fast a quench leaves more disorder than a real glass has, and the composition may really crystallise or unmix.", "cell": "Number 1 of 6. One cell's values scatter about the glass's.", "atoms_in_the_cell": {"Al": 4, "O": 65, "Si": 28, "Zn": 3}, "structure": {"method": "A learned potential's quench, last relaxed in r²SCAN+rVV10 by our DFT code.", "cubic_cell_side_angstrom": 11.235, "positions_angstrom": {"Al": [[6.16, 10.55, 6.43], [3.28, 0.14, 5.19], [2.46, 10.61, 10.71], [7.09, 1.85, 6.37]], "O": [[6.76, 2.63, 9.34], [4.09, 4.12, 3.37], [5.36, 0.53, 10.07], [8.37, 2.17, 0.1], [3.69, 3.98, 6.25], [9.29, 7.72, 3.33], [0.34, 0.99, 3.2], [8.8, 8.35, 8.93], [6.18, 0.03, 2.56], [4.49, 2.43, 8.25], [8.7, 1.76, 6.79], [4.22, 2.25, 1.66], [4.55, 6.6, 10.33], [2.13, 10.54, 4.19], [2.55, 0.58, 0.65], [0.53, 7.44, 4.3], [2.23, 7.54, 0.13], [6.93, 0.55, 5.09], [3.74, 9.84, 9.78], [10.9, 9.76, 3.35], [4.43, 6.64, 2.87], [11.1, 1.58, 7.75], [6.74, 7.26, 3.91], [7.73, 4.63, 10.8], [6.09, 2.45, 3.5], [5.05, 5.03, 8.22], [3.8, 1.54, 4.3], [5.18, 9.82, 0.67], [4.45, 7.69, 7.96], [11.01, 9.52, 8.59], [6.33, 0.71, 7.58], [11.21, 11.17, 5.6], [10.39, 2.46, 1.48], [10.31, 0.29, 10.35], [6.72, 6.98, 8.74], [5.82, 4.83, 1.46], [7.01, 9.2, 7.08], [9.26, 3.15, 8.98], [1.59, 11.21, 9.29], [3.31, 5.28, 1.06], [11.06, 3.57, 3.71], [2.25, 5.41, 9.94], [7.31, 8.96, 2.01], [10.25, 3.74, 6.43], [1.89, 3.82, 8.08], [10.81, 7.09, 7.58], [0.91, 9.66, 11.03], [4.41, 7.5, 5.35], [8.36, 1.41, 2.81], [4.99, 9.11, 3.28], [2.62, 6.25, 6.98], [4.5, 10.48, 6.07], [2.32, 8.71, 6.73], [0.09, 7.83, 1.65], [7.85, 6.48, 1.53], [0.35, 3.59, 10.27], [1.21, 4.84, 5.62], [6.23, 3.31, 6.46], [10.94, 7.51, 10.26], [1.68, 2.81, 1.81], [2.3, 0.51, 6.72], [2.84, 2.89, 10.61], [6.46, 9.42, 9.61], [1.05, 2.31, 5.56], [8.23, 3.93, 2.04]], "Si": [[6.92, 1.08, 3.5], [5.25, 10.16, 10.33], [7.39, 4.99, 1.13], [10.87, 8.15, 3.2], [5.69, 1.54, 8.87], [3.48, 7.59, 6.68], [2.82, 2.15, 0.83], [0.78, 1.03, 6.5], [8.05, 3.2, 10.09], [0.34, 2.46, 2.62], [7.27, 8.5, 8.51], [5.14, 7.61, 3.92], [4.47, 2.54, 3.26], [9.82, 2.6, 7.52], [10.37, 8.01, 8.78], [5.91, 9.76, 2.11], [0.15, 10.57, 9.72], [0.18, 3.65, 5.3], [2.33, 4.68, 6.77], [3.11, 6.22, 11.0], [0.57, 10.87, 4.08], [1.81, 3.86, 9.73], [8.77, 2.47, 1.66], [0.69, 8.03, 0.19], [7.83, 7.58, 2.72], [5.18, 6.52, 8.83], [4.9, 3.71, 7.28], [4.43, 5.19, 2.21]], "Zn": [[2.75, 10.21, 7.84], [0.62, 7.52, 6.13], [10.79, 2.02, 10.62]]}}, "density": {"method": "The volume that VASP's r²SCAN+rVV10 gave after the learned potential's quench.", "known_error": "It was 4% from the measured density (root mean square) in 45 oxide glasses and dense films.", "g_per_cm3": 2.49}, "thermal_conductivity": {"method": "Calculated by the harmonic theory of Allen and Feldman, in r²SCAN+rVV10 without spin, by our plane-wave PAW DFT code. That relaxed the cell's atoms again at its volume, to 0.003 eV/Å, and found its force constants by perturbation theory, at 500 eV and Γ. They were interpolated to 4×4×4 wavevectors, with the long-ranged forces of the Born charges. A mode's diffusivity sums its couplings to the others by the heat flux, and we gave that sum's delta function a Gaussian's standard deviation of 1.5 meV, which is four spacings of the lower half of the modes. The modes have Bose–Einstein statistics, and the structure is frozen at every temperature. Anharmonicity, the long free paths of sound waves, any electrons' heat and a film's interfaces are left out.", "known_error": "It usually reads low, and it failed its check on films. For about 55 bulk oxide glasses at room temperature, it gave a median 0.8 of the measured value, and 0.65 to 1.1 for eight in ten. About a quarter of those were measured as diffusivities, which we multiplied by our own heat capacities. For 19 oxide and nitride films the median was 0.8 too, but that range was 0.5 to 1.6, and it predicted the changes between one laboratory's films no better than assuming none. In–Zn and In–Ga–Zn oxides read 0.45 to 0.75, and no oxide of Hf or Zr could be checked. Other temperatures are nearly unchecked, and the cold values can be much lower still, as Si₃N₄'s was at 100 K.", "at_300_k_w_per_m_k": 0.915, "along_x_y_and_z_at_300_k_w_per_m_k": [0.914, 0.84, 0.989], "by_temperature_w_per_m_k": {"100 K": 0.473, "150 K": 0.643, "200 K": 0.762, "250 K": 0.849, "300 K": 0.915, "400 K": 1.01, "500 K": 1.06, "600 K": 1.1}}, "dielectric_response": {"method": "Perturbation theory in r²SCAN+rVV10 by our DFT code, on a shifted 2×2×2 mesh, with the ions' part from the harmonic modes at Γ. One soft mode can dominate that part in a cell.", "known_error": "These weren't themselves checked against measurements. In 356 oxide cells both constants were a median 2% above those of a method in VASP, whose static constant erred by about 25% against measured oxides. That one was 1.6 to 1.8 times too high for five of nine films with much La or Zr, and only 0.4 to 0.6 of the four highest measured constants, those of Nb₂O₅, SrTa₂O₆, LaLuO₃ and a bismuth borate.", "electronic_dielectric_constant": 2.29, "static_dielectric_constant": 4.87, "mean_born_charges_e": {"Al": 2.57, "O": -1.63, "Si": 3.21, "Zn": 2.0}}, "run_times": ["r²SCAN+rVV10 relaxation, perturbation theory with a field and Allen–Feldman sums in our DFT code (100 atoms): 437 s on 16 vCPUs (AMD EPYC)."]}